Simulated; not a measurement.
{"formula": "La3BeSbS7", "space_group": "P6_3", "property": "elastic stiffness", "method": {"name": "r²SCAN, from the stresses under strains of about 1% with the atoms relaxed, at 0 K", "program": "dft", "known_error": "In our tests of r²SCAN on semiconductors and insulators without moments, the bulk modulus was typically 6% from the measured one (167 crystals), and the shear modulus 4%, mostly too high (57)."}, "notes": ["The constants are the independent ones, in Voigt's notation, with x along a and y in the plane of a and b.", "The first three moduli are a polycrystal's, as Hill's means of Reuss's and Voigt's bounds, and they give the sound speeds and the Debye temperature. The hydrostatic bulk modulus is a single crystal's, in the limit of zero pressure. The minimum conductivity is Cahill's estimate of what vibrations alone would carry in the same solid fully disordered, at high temperature, and isn't the crystal's.", "An elastically stable crystal can still have unstable vibrations.", "The values leave out spin–orbit coupling.", "The remaining notes are on the crystal's structure and ground state.", "The gap in r²SCAN is typically 20 to 30% too narrow, by our tests."], "values": {"bulk_modulus_GPa": 46.7, "shear_modulus_GPa": 25.8, "young_modulus_GPa": 65.4, "poisson_ratio": 0.27, "elastically_stable": true, "elastic_constants_GPa": {"C11": 84.8, "C12": 27.3, "C13": 36.4, "C33": 55.9, "C44": 33.5}, "density_g_per_cm3": 4.45, "hydrostatic_bulk_modulus_GPa": 46.1, "bulk_modulus_bounds_GPa": [46.1, 47.3], "shear_modulus_bounds_GPa": [24.1, 27.5], "universal_anisotropy_index": 0.73, "bulk_over_shear_modulus": 1.81, "young_moduli_along_x_y_z_GPa": [60.9, 60.9, 32.3], "linear_compressibilities_along_x_y_z_per_TPa": [5.39, 5.39, 10.9], "longitudinal_sound_speed_km_per_s": 4.27, "transverse_sound_speed_km_per_s": 2.41, "mean_sound_speed_km_per_s": 2.68, "debye_temperature_K": 276, "minimum_lattice_thermal_conductivity_W_per_m_K": 0.61}, "structure": {"cell": {"a": 10.232, "c": 6.36}, "sites": [["La", "6c", 0.143, 0.3977, 0], ["Be", "2b", "1/3", "2/3", 0.4124], ["Sb", "2a", 0, 0, 0.2383], ["S", "2b", "1/3", "2/3", 0.7576], ["S", "6c", 0.0973, 0.2521, 0.5632], ["S", "6c", 0.1142, 0.5917, 0.2822]], "relaxed_in": "r²SCAN", "starting_structure": "a calculated one from the Materials Project"}, "ground_state": {"method": "r²SCAN", "program": "dft", "energy_above_hull_meV_per_atom": 96, "magnetic_order": "none"}, "run_times": {"this_property": ["r²SCAN relaxation in a fixed cell for the elastic constants, 5 runs (24 atoms, 45 k-points): from 22 s (4 steps) to 81 s (6 steps) on 16 vCPUs (AMD EPYC), summing to 3.7 min."]}}